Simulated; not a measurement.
{"property": "hyperfine couplings of a paramagnetic defect, as ESR and ENDOR would see them", "host": "rutile TiO₂", "formula": "TiO2", "defect": "Cr on a site of Ti", "symbol": "Cr_Ti", "charge": 1, "spin_S": "1/2", "method": "Every coupling is calculated by DFT, and not measured, in the plane-wave PAW program VASP 6.6.1 (a patched build), with the tensors as in Szász, Hornos, Marsman and Gali (Phys. Rev. B 88, 075202). Each is under its method's name: the screened hybrid HSE06; DD-PBE0, an unscreened hybrid with a share of 1/ε∞ = 0.143 of exact exchange (with ε∞ from r²SCAN in our DFT code); the meta-GGA r²SCAN; or the GGA PBEsol. With less exact exchange a trapped carrier tends to spread further. The cell has 144 sites, on r²SCAN's lattice from our DFT code, with the Γ point alone, a cutoff of 400 eV and the PAW files Cr_pv, O and Ti_sv. The starting structure and the spin came from an earlier search over sites, shapes and spins, in r²SCAN and HSE06 in our DFT code. HSE06 relaxed it at that spin, aiming at forces under 0.05 eV/Å. Each method was then made self-consistent at that one structure and spin, from HSE06's orbitals. The contact term includes VASP's perturbative term for the core's polarisation at Cr, O and Ti, which VASP finds with a GGA's potential in every method. The calculation is scalar-relativistic, with no spin–orbit coupling, and so has no g shift and no orbital term. It has no vibrations either. Nuclear spins, moments and abundances are from EasySpin's table, after Stone (IAEA INDC(NDS)-0658 and 0650).", "lab_check": "For transition-metal guests' own nuclei, the method missed its check against 28 measured couplings: HSE06's median error in a coupling's size was 39%, with 8 within 30%. DD-PBE0's was 39%, r²SCAN's 51% and PBEsol's 48%. Even the 16 d³ and d⁵ ions of V to Fe, which have little orbital moment, were all too small in size in HSE06, by 30 to 57%. The 5 d⁷ and d⁸ ions of Co, Ni and Cu, whose orbital term is left out, were all too large, by 15 to 216%. For nuclei other than transition-metal guests' own, the method passed its check against 73 measured couplings of 45 centres: HSE06's median error in a coupling's size was 7%, with 65 within 30%. DD-PBE0's was 7%, r²SCAN's 10% and PBEsol's 19%. HSE06's median error in 16 measured quadrupole couplings' sizes was 8%, and 58 of 71 centres had the point group of their source's model. Signs weren't checked, and many of the measured values were read from abstracts or from others' tables. Another 8 measured centres have no finished calculation.", "known_error": "In tests in HSE06 on a few centres, the largest coupling of the atom with the most spin changed by up to 7% in a cell twice as large (5 centres, in SiC, AlN, Si₃N₄ and HfO₂), by up to 3% with a higher cutoff and finer grids (9 centres), and by under 1% when relaxed further (10). In the first two of those tests, weaker couplings changed by up to 11% and 6%. All of those were at the Γ point. For five more centres in smaller cells of InGaZnO₄, In₂O₃ and ZnO, three of them at a mean-value point, the higher cutoff and finer grids changed none by over 4%. In narrower gaps the spin reaches further, and the errors are larger: for Se⁺ in Si, in PBEsol, 512 sites on a mesh changed the nearest Si's coupling by about 20%, and a weaker one by over a factor of two. Each PAW file was tested on a few small radicals or free ions, against all-electron X2C in PySCF in the same functional, with the coupling's operator by our own code. Each isotope below has VASP's error in a for the worst test with s-like spin, and for the worst with pure p or d spin, whose a comes from polarisation alone, where there was such a test. Those errors are percentages of the all-electron HSE06 value, and a positive one lies on the side away from zero. With p or d spin, much of r²SCAN's and PBEsol's difference from HSE06 in a is this error in the core's treatment, so b and the atoms' spins compare the functionals more fairly. The field gradients weren't tested in that way. Quadrupole couplings of B, Zn, Ga, Ge and In may be somewhat off. Searching 47 defects again, with three times the random moves, found a state that was over 0.1 eV lower at 5 of their 154 stable charges (3%), all in oxides.", "definitions": "Couplings are for H = S·A·I, with the state's whole spin S, and include the sign of the isotope's magnetic moment. The isotropic part a is the contact term. The axial part b is half of the dipolar principal value of largest size, so an axial tensor has a + 2b along its axis and a − b across it. At g = 2, 28.0 MHz splits a line by 1 mT. Vzz is the electric field gradient's principal value of largest size, and η is |Vxx − Vyy|/|Vzz|. In the methods other than HSE06, b and Vzz are from the principal values whose axes lie nearest to HSE06's. An atom's spin is the net spin, in electrons, of all the space that is nearer to it than to any other atom, so a vacancy's is shared among its neighbours. The parts by angular momentum are those within its PAW sphere, which misses much of a diffuse orbital and can take in some of a neighbour's. Places are in Å from the defect's middle. They and the axes are in the Cartesian frame of the primitive cell below. A small v is a vacancy.", "notes": ["For Cr in r²SCAN we replaced the core term by that atom's d spin times the ratio of the two in the other methods. ", "Spin lies in the d shell of Cr. Except in high-spin d⁵ and octahedral d³, the missing orbital term can change its couplings by up to a factor of three, or even their sign."], "structure_in_HSE06": {"in_words": "One Cr lies on a 6-fold site of Ti, with 6 O at 1.62 to 2.25 Å.", "atoms_as_element_x_y_z_spin": ["Cr 0.00 0.00 0.00 1.15", "O 1.12 -1.18 0.00 -0.13", "O 0.67 1.02 1.38 -0.01", "O 0.67 1.02 -1.39 -0.01", "O -1.07 -0.71 1.40 0.00", "O -1.07 -0.71 -1.41 0.00", "O -1.62 1.56 0.00 0.00"]}, "spin_on_all_atoms_by_element": {"HSE06": {"Cr": 1.15, "O": -0.19, "Ti": 0.04}, "DD-PBE0": {"Cr": 1.08, "O": -0.13, "Ti": 0.04}, "r²SCAN": {"Cr": 1.1, "O": -0.15, "Ti": 0.06}, "PBEsol": {"Cr": 0.99, "O": -0.05, "Ti": 0.07}}, "isotopes": {"⁵³Cr": {"I": "3/2", "γ/2π_MHz/T": -2.411, "Q_barn": -0.15, "natural_abundance_percent": 9.501, "tests_on_radicals": {"with pure d spin": {"all_electron_a_in_HSE06_MHz": 62.9, "VASP's_error_percent": {"HSE06": 1, "r²SCAN": 27, "PBEsol": 7}}}}, "¹⁷O": {"I": "5/2", "γ/2π_MHz/T": -5.774, "Q_barn": -0.0256, "natural_abundance_percent": 0.038, "tests_on_radicals": {"with s-like spin": {"all_electron_a_in_HSE06_MHz": -275, "VASP's_error_percent": {"HSE06": 3, "r²SCAN": 15, "PBEsol": 6}}, "with pure p spin": {"all_electron_a_in_HSE06_MHz": -58.8, "VASP's_error_percent": {"HSE06": 5, "r²SCAN": 69, "PBEsol": 19}}, "VASP's_error_in_b_in_HSE06_percent": 2}}, "⁴⁷Ti": {"I": "5/2", "γ/2π_MHz/T": -2.404, "Q_barn": 0.302, "natural_abundance_percent": 7.44, "tests_on_radicals": {"with pure d spin": {"all_electron_a_in_HSE06_MHz": 54.8, "VASP's_error_percent": {"HSE06": 21, "r²SCAN": -7}}, "with s-like spin": {"all_electron_a_in_HSE06_MHz": -40.1, "VASP's_error_percent": {"HSE06": -18, "r²SCAN": 28, "PBEsol": -20}}, "VASP's_error_in_b_in_HSE06_percent": 6}}}, "about_the_shells": "No symmetry was imposed on the runs. The approximate point group has those of the crystal's operations that keep the nearby atoms within 0.07 Å (0.2 Å in a flexible network, if its bonds match), and the main spins and their couplings within 15%, in HSE06 or on a mesh if one was run. Spins and tensors are averaged over it, since the supercell and its k-point often have less symmetry than the defect. Where they split like nuclei by more than that, the group found is too low. A shell is the nuclei of one element that lie about as far from the defect's middle and whose principal values match within about 5% of the largest, by symmetry or by chance. Its values are their mean, and its place, neighbours and axis are those of one of them. Only the defect's own atoms, those with the most spin and the most strongly coupled are given, and none that lies nearly as close to the defect's image in the next cell. The values are for one frozen structure, whose spin can be gathered on fewer atoms than ESR finds. A real centre that hops or tunnels between like distortions shows their average, and one on another of the host's sites may differ.", "approximate_point_group": "C1", "shells": [{"nucleus": "⁵³Cr", "count": 1, "role": "the defect's own and the one with the most spin in HSE06", "place_Å": "0.00 0.00 0.00", "neighbours": "6 O at 1.62 to 2.25 Å", "spin_on_each_atom": {"HSE06": 1.152, "DD-PBE0": 1.081, "r²SCAN": 1.1, "PBEsol": 0.986}, "spin_in_its_sphere_in_HSE06": {"s": 0.009, "p": 0.012, "d": 1.145}, "isotropic_a_MHz": {"HSE06": 27.0, "DD-PBE0": 26.5, "r²SCAN": 18.3, "PBEsol": 25.6}, "core's_part_of_a_in_HSE06_MHz": 65.3, "axial_b_MHz": {"HSE06": 27.4, "DD-PBE0": 26.9, "r²SCAN": 25.0, "PBEsol": 25.3}, "principal_values_in_HSE06_MHz": [81.9, -4.03, 3.17], "axis_of_b_in_HSE06": "-0.70 0.72 0.00", "quadrupole_coupling_eQVzz/h_MHz": {"HSE06": -41.0, "DD-PBE0": -38.1, "r²SCAN": -37.2, "PBEsol": -33.1}, "η_in_HSE06": 0.04}, {"nucleus": "¹⁷O", "count": 1, "place_Å": "1.12 -1.18 0.00", "from_the_nearest_atom_with_the_most_spin_Å": 1.62, "neighbours": "1 Cr at 1.62 Å and 2 Ti at 2.22 Å", "spin_on_each_atom": {"HSE06": -0.132, "DD-PBE0": -0.099, "r²SCAN": -0.106, "PBEsol": -0.067}, "spin_in_its_sphere_in_HSE06": {"s": -0.003, "p": -0.12}, "isotropic_a_MHz": {"HSE06": 12.6, "DD-PBE0": 7.74, "r²SCAN": 13.2, "PBEsol": 4.89}, "core's_part_of_a_in_HSE06_MHz": -20.1, "axial_b_MHz": {"HSE06": 7.42, "DD-PBE0": 4.99, "r²SCAN": 4.03, "PBEsol": 3.05}, "principal_values_in_HSE06_MHz": [27.5, 8.41, 2.02], "axis_of_b_in_HSE06": "0.73 0.68 0.00", "quadrupole_coupling_eQVzz/h_MHz": {"HSE06": -1.31, "DD-PBE0": -1.14, "r²SCAN": -1.12, "PBEsol": -0.78}, "η_in_HSE06": 0.35}, {"nucleus": "¹⁷O", "count": 1, "place_Å": "0.67 1.02 1.38", "from_the_nearest_atom_with_the_most_spin_Å": 1.84, "neighbours": "1 Cr at 1.84 Å and 2 Ti at 2.01 to 2.06 Å", "spin_on_each_atom": {"HSE06": -0.009, "DD-PBE0": 0.001, "r²SCAN": -0.002, "PBEsol": 0.015}, "spin_in_its_sphere_in_HSE06": {"s": -0.001, "p": -0.015}, "isotropic_a_MHz": {"HSE06": 4.44, "DD-PBE0": 3.16, "r²SCAN": 1.72, "PBEsol": 2.86}, "core's_part_of_a_in_HSE06_MHz": -2.08, "axial_b_MHz": {"HSE06": -9.13, "DD-PBE0": -8.78, "r²SCAN": -8.66, "PBEsol": -8.39}, "principal_values_in_HSE06_MHz": [19.4, -13.8, 7.71], "axis_of_b_in_HSE06": "0.57 0.61 -0.56", "quadrupole_coupling_eQVzz/h_MHz": {"HSE06": -3.3, "DD-PBE0": -3.02, "r²SCAN": -2.91, "PBEsol": -2.57}, "η_in_HSE06": 0.21}, {"nucleus": "¹⁷O", "count": 1, "place_Å": "0.66 1.02 -1.39", "from_the_nearest_atom_with_the_most_spin_Å": 1.84, "neighbours": "1 Cr at 1.84 Å and 2 Ti at 2.00 to 2.07 Å", "spin_on_each_atom": {"HSE06": -0.009, "DD-PBE0": 0.001, "r²SCAN": -0.002, "PBEsol": 0.014}, "spin_in_its_sphere_in_HSE06": {"s": -0.001, "p": -0.015}, "isotropic_a_MHz": {"HSE06": 4.56, "DD-PBE0": 3.29, "r²SCAN": 1.88, "PBEsol": 2.97}, "core's_part_of_a_in_HSE06_MHz": -2.05, "axial_b_MHz": {"HSE06": -8.65, "DD-PBE0": -8.34, "r²SCAN": -8.23, "PBEsol": -8.0}, "principal_values_in_HSE06_MHz": [18.8, -12.7, 7.63], "axis_of_b_in_HSE06": "0.57 0.61 0.55", "quadrupole_coupling_eQVzz/h_MHz": {"HSE06": -3.29, "DD-PBE0": -3.02, "r²SCAN": -2.91, "PBEsol": -2.59}, "η_in_HSE06": 0.23}, {"nucleus": "¹⁷O", "count": 1, "place_Å": "-1.07 -0.71 1.40", "from_the_nearest_atom_with_the_most_spin_Å": 1.9, "neighbours": "1 Cr at 1.90 Å and 2 Ti at 1.92 to 2.07 Å", "spin_on_each_atom": {"HSE06": -0.003, "DD-PBE0": 0.003, "r²SCAN": 0.002, "PBEsol": 0.01}, "spin_in_its_sphere_in_HSE06": {"s": -0.001, "p": -0.009}, "isotropic_a_MHz": {"HSE06": 3.58, "DD-PBE0": 2.63, "r²SCAN": 1.12, "PBEsol": 2.58}, "core's_part_of_a_in_HSE06_MHz": -1.21, "axial_b_MHz": {"HSE06": -5.79, "DD-PBE0": -5.63, "r²SCAN": -5.55, "PBEsol": -5.51}, "principal_values_in_HSE06_MHz": [12.8, -8.0, 5.93], "axis_of_b_in_HSE06": "0.57 0.51 0.64", "quadrupole_coupling_eQVzz/h_MHz": {"HSE06": -3.3, "DD-PBE0": -3.07, "r²SCAN": -2.95, "PBEsol": -2.72}, "η_in_HSE06": 0.39}, {"nucleus": "¹⁷O", "count": 1, "place_Å": "-1.07 -0.71 -1.41", "from_the_nearest_atom_with_the_most_spin_Å": 1.91, "neighbours": "1 Cr at 1.91 Å and 2 Ti at 1.96 to 1.99 Å", "spin_on_each_atom": {"HSE06": -0.004, "DD-PBE0": 0.002, "r²SCAN": 0.001, "PBEsol": 0.009}, "spin_in_its_sphere_in_HSE06": {"s": -0.001, "p": -0.009}, "isotropic_a_MHz": {"HSE06": 3.98, "DD-PBE0": 2.98, "r²SCAN": 1.52, "PBEsol": 2.87}, "core's_part_of_a_in_HSE06_MHz": -1.27, "axial_b_MHz": {"HSE06": -5.33, "DD-PBE0": -5.18, "r²SCAN": -5.1, "PBEsol": -5.04}, "principal_values_in_HSE06_MHz": [12.6, -6.68, 6.06], "axis_of_b_in_HSE06": "-0.56 -0.52 0.65", "quadrupole_coupling_eQVzz/h_MHz": {"HSE06": -3.21, "DD-PBE0": -2.98, "r²SCAN": -2.86, "PBEsol": -2.6}, "η_in_HSE06": 0.48}, {"nucleus": "⁴⁷Ti", "count": 1, "place_Å": "-0.25 0.11 2.92", "from_the_nearest_atom_with_the_most_spin_Å": 2.94, "neighbours": "6 O at 1.90 to 2.01 Å", "spin_on_each_atom": {"HSE06": 0.006, "DD-PBE0": 0.006, "r²SCAN": 0.007, "PBEsol": 0.009}, "spin_in_its_sphere_in_HSE06": {"s": 0.002, "p": 0.002, "d": 0.004}, "isotropic_a_MHz": {"HSE06": -8.1, "DD-PBE0": -8.62, "r²SCAN": -9.7, "PBEsol": -9.74}, "core's_part_of_a_in_HSE06_MHz": 0.21, "axial_b_MHz": {"HSE06": -0.59, "DD-PBE0": -0.61, "r²SCAN": -0.57, "PBEsol": -0.64}, "principal_values_in_HSE06_MHz": [-9.28, -7.9, -7.12], "axis_of_b_in_HSE06": "-0.01 -0.04 1.00", "quadrupole_coupling_eQVzz/h_MHz": {"HSE06": -25.4, "DD-PBE0": -24.7, "r²SCAN": -24.4, "PBEsol": -22.5}, "η_in_HSE06": 0.25}, {"nucleus": "⁴⁷Ti", "count": 1, "place_Å": "-0.21 0.14 -2.95", "from_the_nearest_atom_with_the_most_spin_Å": 2.96, "neighbours": "6 O at 1.92 to 2.00 Å", "spin_on_each_atom": {"HSE06": 0.006, "DD-PBE0": 0.006, "r²SCAN": 0.007, "PBEsol": 0.008}, "spin_in_its_sphere_in_HSE06": {"s": 0.002, "p": 0.002, "d": 0.004}, "isotropic_a_MHz": {"HSE06": -7.21, "DD-PBE0": -7.64, "r²SCAN": -8.51, "PBEsol": -8.57}, "core's_part_of_a_in_HSE06_MHz": 0.21, "axial_b_MHz": {"HSE06": -0.59, "DD-PBE0": -0.62, "r²SCAN": -0.58, "PBEsol": -0.66}, "principal_values_in_HSE06_MHz": [-8.4, -6.98, -6.27], "axis_of_b_in_HSE06": "0.02 0.05 1.00", "quadrupole_coupling_eQVzz/h_MHz": {"HSE06": -23.7, "DD-PBE0": -22.9, "r²SCAN": -22.7, "PBEsol": -20.8}, "η_in_HSE06": 0.19}], "agreement_between_methods": {"about": "Each is against HSE06. The overlap is 1 − Σ|s − s′|/Σ(|s| + |s′|) over all atoms, and is 1 where their spins are the same. The counts and the mean are over the shells above that have a principal value of 5 MHz or more in HSE06, and the mean is of the changes' sizes, in the principal value whose axis lies nearest to that of HSE06's largest.", "DD-PBE0": {"overlap_of_the_atoms'_spins": 0.95, "shells_with_the_same_sign_of_a": "8 of 8", "same_strongest_shell": true, "mean_change_in_the_largest_principal_value_percent": 12}, "r²SCAN": {"overlap_of_the_atoms'_spins": 0.95, "shells_with_the_same_sign_of_a": "8 of 8", "same_strongest_shell": true, "mean_change_in_the_largest_principal_value_percent": 16}, "PBEsol": {"overlap_of_the_atoms'_spins": 0.87, "shells_with_the_same_sign_of_a": "8 of 8", "same_strongest_shell": true, "mean_change_in_the_largest_principal_value_percent": 24}}, "host_crystal": {"space_group": "P4_2/mnm", "primitive_cell_Å": ["0.0000 0.0000 2.9532", "4.5962 0.0000 0.0000", "0.0000 4.5962 0.0000"], "supercell_matrix": [[3, 0, 2], [-3, 2, 0], [-3, 0, 2]], "nearest_image_Å": 12.8}, "run_times": ["a rough start in PBEsol or PBEsol+U, an HSE06 relaxation, and the couplings in HSE06 and then in the three other methods, in VASP (144 atoms): 22,919 s on 16 vCPUs (AMD EPYC)."]}